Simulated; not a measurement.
{"material": "amorphous SiO₂/largely crystalline HfO₂ with an oxide layer of 75% Al and 25% B", "family": "dipole layers between amorphous silica and largely crystalline hafnia", "design": {"dopant": "Al", "codopant": "B", "share": 25}, "added_cations_1e14_per_cm2": {"Al": 5.44, "B": 1.81}, "method": "Learned potentials made this structure. NEP89 quenched the two films, and PET-MAD relaxed them, and then, with every mass set to 25 u, melted the middle of the stack at 5000 K, held it at 3200 K for 4.5 ps, cooled it to 1400 K in 9 ps and then to 100 K, and relaxed it. r²SCAN at 500 eV (PAW, Γ point, dipole correction) then relaxed it for up to 12 steps, towards 0.12 eV/Å. Atoms tagged 0 stayed where the potentials put them, and those tagged 2 moved as one body. The undoped stacks' and crystalline oxides' values were calculated beforehand in the DFT code, with the same PAW files. A threshold shift is the vacuum step of a blank, which is the same stack with a layer of HfO₂, less this stack's.", "check_against_measurements": "This method missed its check: for six elements, differences between mean shifts were 0.32 V off, where 0.25 was allowed and predicting no change gives 0.44. That supports a large change's direction, and not its size. The other quantities are unchecked. Measured with Al alone, in other stacks: +40 mV for each 10¹⁴/cm² (Suarez-Segovia et al., IEEE Electron Device Letters), and +0.12 V for 0.56 nm of its oxide (Zheng et al., IEEE Transactions on Electron Devices, 2022). No measured shift was compared for B.", "limits": "There is no silicon channel, gate metal or fixed charge, and the layer was put at the interface by hand. The potentials have no explicit long-range electrostatics. PET-MAD's energies favour large dipoles more than r²SCAN's do, so it probably exaggerates differences between layers. The slab's free faces can set its gap. The melt's height is fixed by an assumed volume for each oxide, which the added thickness mostly repeats.", "note": "This is one small glass. Its step scatters from glass to glass by 0.6 to 1.2 V, depending on the layer, so only the mean of many is a prediction. A state's shares are as the DFT code divides it among the atoms, and another division would give other shares.", "zero_of_the_shifts": "The blank only adds HfO₂ to HfO₂, which should shift nothing, yet its vacuum step lies 0.26 ± 0.05 V from that of the stack with no layer, for an unknown cause. So the zero of these shifts is unsure by about that much, and those from the blank were mostly more negative than the measured ones.", "threshold_shift_of_all_cells_V": {"mean": 0.13, "standard_error": 0.077, "cells": 128, "mean_from_the_stack_with_no_layer": 0.394}, "r2SCAN": {"vacuum_step_hafnia_less_silica_eV": -1.446, "slab_gap_eV": 4.467, "highest_filled_state_shares": {"O": 0.95, "Si": 0.0, "Hf": 0.05, "Al": 0.0, "B": 0.0}, "lowest_empty_state_shares": {"O": 0.4, "Si": 0.0, "Hf": 0.59, "Al": 0.0, "B": 0.0}, "threshold_shift_V": 0.448, "largest_force_left_eV_per_angstrom": 0.877, "dopants": {"Al": {"effective_coordination_number": 3.99, "oxygen_bond_angstrom": 1.777, "share_of_its_oxygens_on_Si": 0.29, "share_of_its_oxygens_on_Hf": 0.81}, "B": {"effective_coordination_number": 2.84, "oxygen_bond_angstrom": 1.369, "share_of_its_oxygens_on_Si": 0.33, "share_of_its_oxygens_on_Hf": 0.67}}, "Si_O_Si_bridges": 41, "oxygens_on_one_Si": 14, "O_O_bonds": 0}, "structure_from_the_learned_potentials": {"cell_angstrom": [10.5, 10.5, 29.0], "elements": "O O Si Si Si Si O Si O O O Si O O O O O O O O Si Si Si Si O O O O O O O Si O O O O O O Si O Si O O O Si Si Si Si O O Si Si Si O O O Si O O O O O O Si Si Si O O O O O O Hf O O O Hf O Hf O O Hf Hf O Hf O O O O Hf O Hf Hf O O O O O O O O O O O O O O O O Hf O O Hf Hf O Hf O O O O Hf Hf Hf O Hf Hf Hf Hf O O O O O O Hf O O O O Hf Hf O O Hf O Al O Al O O Al O B O O Al Al O Al O O B O O", "tags": "01000011111001110101001001000010001001101101101111101111101100010011000011211122222122212221112211222121211111121222211212121221121122211211212111111111111111111111", "positions_angstrom": [[1.488, 1.186, 7.187], [3.388, 1.556, 9.802], [5.208, 3.607, 6.532], [2.001, 6.512, 8.752], [0.108, 1.765, 7.882], [2.524, 10.424, 6.962], [4.21, 4.23, 12.649], [9.858, 6.188, 16.96], [1.794, 2.398, 11.73], [5.595, 1.62, 11.964], [8.731, 2.573, 11.522], [10.142, 4.735, 8.182], [2.964, 9.984, 8.48], [10.295, 0.343, 12.211], [4.852, 9.921, 10.607], [6.22, 3.062, 14.395], [0.076, 7.246, 5.388], [1.185, 8.46, 12.25], [6.92, 10.474, 6.4], [5.977, 3.703, 17.382], [5.449, 0.636, 6.734], [6.545, 5.991, 6.673], [4.592, 5.624, 11.898], [3.738, 6.014, 6.396], [5.057, 3.62, 8.148], [6.741, 3.834, 10.121], [7.717, 6.801, 5.917], [5.443, 2.107, 6.055], [2.614, 6.814, 5.564], [1.752, 9.341, 6.03], [2.007, 7.069, 10.243], [5.653, 4.68, 9.211], [9.348, 0.839, 7.373], [1.266, 7.563, 7.756], [9.849, 9.151, 10.361], [9.539, 5.99, 7.361], [3.376, 6.123, 7.981], [7.793, 7.758, 11.014], [1.948, 7.055, 11.866], [9.103, 8.836, 6.503], [5.968, 0.095, 11.636], [0.554, 1.816, 9.455], [10.342, 3.314, 7.402], [4.849, 8.279, 14.946], [8.265, 3.918, 10.667], [9.23, 7.217, 6.317], [1.877, 1.487, 10.389], [8.519, 0.313, 15.092], [4.628, 5.336, 10.277], [9.193, 4.26, 9.404], [9.328, 1.551, 12.632], [4.172, 0.146, 9.359], [7.607, 6.532, 12.097], [8.386, 5.199, 11.634], [1.754, 10.4, 10.727], [6.046, 6.215, 12.317], [0.503, 9.651, 11.381], [7.96, 9.428, 8.597], [10.265, 2.375, 13.727], [7.446, 10.387, 10.928], [6.523, 4.466, 6.106], [3.907, 4.44, 5.968], [3.986, 0.092, 6.214], [8.221, 9.155, 10.205], [1.427, 7.761, 6.14], [8.323, 10.082, 7.171], [8.75, 4.566, 14.799], [3.51, 6.79, 12.248], [5.176, 6.732, 6.206], [1.083, 5.178, 8.792], [6.45, 5.825, 8.324], [5.37, 0.556, 8.353], [7.258, 1.552, 19.525], [5.512, 0.165, 19.936], [7.455, 4.321, 21.79], [9.431, 7.95, 19.96], [3.354, 2.37, 19.649], [9.291, 5.366, 19.885], [7.456, 8.102, 23.169], [0.46, 6.855, 21.587], [3.955, 4.327, 21.799], [5.706, 5.437, 22.073], [3.954, 8.105, 23.174], [0.511, 6.942, 17.761], [5.706, 0.193, 22.081], [0.455, 4.326, 21.799], [9.205, 1.556, 23.562], [5.916, 6.035, 19.774], [2.204, 1.561, 23.569], [3.955, 2.857, 23.193], [5.706, 1.558, 23.559], [0.943, 7.551, 19.587], [7.83, 6.75, 19.375], [3.689, 2.112, 14.208], [2.206, 9.253, 23.606], [2.205, 4.005, 23.612], [1.186, 4.252, 14.824], [4.038, 6.514, 17.366], [9.202, 4.001, 23.611], [0.458, 9.58, 21.789], [3.948, 1.608, 21.606], [8.303, 6.719, 13.603], [2.204, 6.81, 23.552], [4.031, 4.238, 18.74], [7.454, 1.603, 21.604], [8.539, 2.918, 19.111], [2.063, 5.855, 19.928], [2.887, 8.249, 19.221], [0.046, 2.116, 17.41], [3.494, 7.991, 16.226], [5.134, 0.62, 15.565], [3.943, 6.856, 21.588], [6.366, 2.262, 16.101], [0.457, 8.103, 23.174], [5.707, 9.249, 23.601], [2.205, 0.199, 22.087], [7.455, 9.576, 21.783], [0.286, 9.537, 18.39], [7.314, 9.766, 15.554], [3.954, 9.58, 21.789], [1.906, 2.742, 13.646], [0.455, 2.856, 23.194], [3.95, 6.281, 19.245], [9.206, 6.806, 23.541], [10.03, 3.183, 15.646], [9.205, 5.437, 22.073], [2.205, 5.443, 22.078], [3.915, 10.007, 18.882], [7.697, 8.74, 18.387], [5.708, 4.003, 23.612], [5.602, 2.858, 19.6], [2.66, 9.958, 16.637], [5.704, 6.809, 23.54], [0.457, 1.608, 21.606], [7.455, 2.854, 23.19], [2.488, 0.494, 19.916], [8.37, 1.836, 15.772], [9.204, 9.246, 23.599], [5.074, 9.055, 17.544], [10.293, 3.69, 19.046], [9.207, 0.193, 22.082], [1.615, 3.148, 19.559], [7.454, 6.85, 21.585], [0.758, 0.304, 16.922], [2.143, 7.105, 15.182], [3.413, 1.071, 15.91], [1.098, 5.952, 12.694], [5.718, 9.685, 14.592], [8.256, 0.706, 13.55], [10.229, 4.596, 17.179], [6.679, 9.634, 17.312], [8.358, 6.378, 17.458], [8.874, 5.867, 14.492], [1.682, 1.548, 15.43], [3.726, 1.471, 17.781], [9.176, 9.418, 19.077], [1.124, 5.997, 14.428], [6.904, 0.836, 17.676], [5.05, 2.754, 13.16], [5.96, 9.701, 12.942], [9.905, 10.218, 15.617], [5.289, 3.689, 18.545], [8.871, 0.338, 19.956], [9.977, 6.48, 15.292]]}, "structure_after_r2SCAN": {"cell_angstrom": [10.5, 10.5, 29.0], "elements": "O O Si Si Si Si O Si O O O Si O O O O O O O O Si Si Si Si O O O O O O O Si O O O O O O Si O Si O O O Si Si Si Si O O Si Si Si O O O Si O O O O O O Si Si Si O O O O O O Hf O O O Hf O Hf O O Hf Hf O Hf O O O O Hf O Hf Hf O O O O O O O O O O O O O O O O Hf O O Hf Hf O Hf O O O O Hf Hf Hf O Hf Hf Hf Hf O O O O O O Hf O O O O Hf Hf O O Hf O Al O Al O O Al O B O O Al Al O Al O O B O O", "tags": "01000011111001110101001001000010001001101101101111101111101100010011000011211122222122212221112211222121211111121222211212121221121122211211212111111111111111111111", "positions_angstrom": [[1.488, 1.186, 7.187], [3.384, 1.593, 9.724], [5.208, 3.607, 6.532], [2.001, 6.512, 8.752], [0.108, 1.765, 7.882], [2.524, 10.424, 6.962], [3.904, 4.531, 12.572], [9.642, 6.757, 16.882], [1.779, 2.812, 11.49], [5.386, 1.851, 11.927], [8.8, 2.809, 11.559], [10.142, 4.735, 8.182], [2.964, 9.984, 8.48], [10.358, 0.61, 12.36], [4.831, 10.035, 10.68], [5.952, 3.581, 14.198], [0.076, 7.246, 5.388], [1.047, 8.523, 12.192], [6.92, 10.474, 6.4], [5.738, 4.369, 17.209], [5.449, 0.636, 6.734], [6.545, 5.991, 6.673], [4.547, 5.854, 11.792], [3.738, 6.014, 6.396], [5.057, 3.62, 8.148], [6.729, 3.91, 10.177], [7.717, 6.801, 5.917], [5.443, 2.107, 6.055], [2.614, 6.814, 5.564], [1.752, 9.341, 6.03], [1.97, 7.101, 10.222], [5.653, 4.68, 9.211], [9.348, 0.839, 7.373], [1.266, 7.563, 7.756], [9.782, 9.482, 10.451], [9.539, 5.99, 7.361], [3.376, 6.123, 7.981], [7.702, 8.014, 11.008], [1.973, 7.226, 11.823], [9.103, 8.836, 6.503], [5.94, 0.361, 11.614], [0.532, 1.805, 9.446], [10.342, 3.314, 7.402], [4.717, 8.983, 14.892], [8.264, 4.08, 10.673], [9.23, 7.217, 6.317], [1.896, 1.639, 10.362], [8.489, 0.98, 15.296], [4.595, 5.39, 10.229], [9.167, 4.308, 9.38], [9.51, 1.939, 12.726], [4.172, 0.146, 9.359], [7.558, 6.744, 12.024], [8.383, 5.458, 11.507], [1.787, 10.588, 10.894], [6.015, 6.316, 12.239], [0.462, 9.894, 11.479], [7.96, 9.428, 8.597], [10.484, 2.936, 13.614], [7.369, 10.676, 10.806], [6.523, 4.466, 6.106], [3.907, 4.44, 5.968], [3.986, 0.092, 6.214], [8.166, 9.386, 10.216], [1.427, 7.761, 6.14], [8.323, 10.082, 7.171], [8.848, 4.921, 14.689], [3.571, 7.113, 12.121], [5.176, 6.732, 6.206], [1.083, 5.178, 8.792], [6.45, 5.825, 8.324], [5.37, 0.556, 8.353], [7.027, 2.328, 19.424], [5.268, 0.876, 19.871], [7.13, 5.039, 21.674], [9.074, 8.592, 19.892], [3.165, 3.061, 19.516], [9.018, 6.089, 19.797], [7.131, 8.82, 23.053], [0.135, 7.573, 21.471], [3.63, 5.044, 21.683], [5.381, 6.155, 21.957], [3.628, 8.822, 23.058], [0.242, 7.628, 17.638], [5.381, 0.911, 21.965], [0.13, 5.043, 21.683], [8.88, 2.274, 23.446], [5.588, 6.714, 19.651], [1.879, 2.278, 23.453], [3.63, 3.574, 23.077], [5.38, 2.276, 23.443], [0.608, 8.238, 19.486], [7.534, 7.396, 19.222], [3.228, 2.54, 14.001], [1.88, 9.971, 23.49], [1.88, 4.723, 23.496], [1.225, 4.89, 14.957], [3.696, 7.247, 17.244], [8.877, 4.719, 23.495], [0.133, 10.297, 21.673], [3.623, 2.325, 21.49], [8.226, 7.012, 13.498], [1.879, 7.528, 23.436], [3.756, 4.909, 18.52], [7.129, 2.321, 21.488], [8.356, 3.659, 19.212], [1.738, 6.523, 19.811], [2.618, 8.905, 19.177], [-0.134, 2.8, 17.733], [3.257, 8.722, 16.051], [4.922, 1.354, 15.412], [3.618, 7.573, 21.472], [6.274, 2.941, 15.96], [0.132, 8.821, 23.058], [5.382, 9.967, 23.485], [1.88, 0.917, 21.971], [7.13, 10.294, 21.667], [0.088, 10.122, 18.577], [7.157, 10.517, 15.614], [3.629, 10.298, 21.673], [1.898, 3.827, 13.197], [0.13, 3.574, 23.078], [3.617, 6.938, 19.107], [8.882, 7.524, 23.425], [10.286, 3.638, 15.758], [8.88, 6.154, 21.957], [1.88, 6.161, 21.962], [3.691, 10.623, 18.923], [7.411, 9.394, 18.284], [5.383, 4.72, 23.496], [5.347, 3.592, 19.451], [2.394, 10.602, 16.409], [5.378, 7.526, 23.424], [0.132, 2.326, 21.49], [7.13, 3.572, 23.074], [2.147, 1.19, 19.722], [8.297, 2.549, 15.818], [8.879, 9.964, 23.483], [4.785, 9.81, 17.47], [10.146, 4.392, 19.112], [8.882, 0.911, 21.966], [1.488, 3.896, 19.666], [7.129, 7.567, 21.469], [0.757, 1.049, 17.329], [2.0, 7.833, 14.882], [3.112, 1.744, 15.786], [1.332, 5.977, 12.725], [5.623, 10.367, 14.566], [8.417, 1.231, 13.708], [10.08, 5.196, 17.184], [6.402, 10.374, 17.294], [8.129, 6.968, 17.338], [8.839, 6.206, 14.408], [1.429, 2.425, 15.824], [3.429, 2.026, 17.707], [8.878, 10.058, 19.019], [1.022, 6.547, 14.456], [6.616, 1.579, 17.606], [4.784, 2.986, 13.086], [6.166, 10.109, 12.983], [9.797, 10.963, 16.064], [5.025, 4.384, 18.36], [8.552, 1.008, 19.837], [9.854, 6.975, 15.211]]}, "run_times": ["melt and quench of 2 cells with the learned potential PET-MAD, 64 runs (164 atoms): 2,180 to 7,327 s each on 4 vCPUs (AMD EPYC, Intel Xeon).", "r²SCAN relaxation, 128 runs (164 atoms): 112 to 1,046 s each on 16 vCPUs (AMD EPYC, Intel Xeon).", "HSE06 single point, 4 runs (164 atoms): 366 to 703 s each on 16 vCPUs (AMD EPYC)."]}